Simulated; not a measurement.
{"formula": "RbGaAs", "space_group": "C2/m", "property": "spin–orbit splittings at the band edges", "method": {"name": "r²SCAN with spin–orbit coupling", "program": "dft", "known_error": "In our tests on 11 semiconductors with no atom heavier than tellurium, r²SCAN's split-off energies were typically 5% under the measured ones (in Carrier and Wei, arXiv:cond-mat/0403409), while its gaps are usually too narrow, and its spin splittings have had only one test against measurement (Sakano et al., arXiv:1205.3005)."}, "notes": ["The bands, and so the gap, were made self-consistent with spin–orbit coupling, with no atom moved.", "The crystal has an inversion, which with time reversal keeps every level twofold, so no band's spins are split.", "Coordinates of k are in the reciprocal axes of the conventional cell."], "caution": "The crystal's structure or ground state is in some doubt; see the notes after the results.", "values": {"r²SCAN_gap_without_the_coupling_eV": 0.59, "r²SCAN_gap_with_the_coupling_eV": 0.58, "valence_top_at": "near k = (1, 0.08, 0)", "conduction_bottom_at": "near k = (0.62, 0, −0.14)", "valence_spin_splitting_meV": 0, "valence_spin_splitting_coefficient_α_eV_Å": 0, "conduction_spin_splitting_meV": 0, "conduction_spin_splitting_coefficient_α_eV_Å": 0}, "structure": {"cell": {"a": 10.703, "b": 4.155, "c": 7.836, "beta": 99.11}, "sites": [["Rb", "4i", 0.1188, 0, 0.333], ["Ga", "4i", 0.3837, 0, 0.0378], ["As", "4i", 0.1818, 0, 0.8083]], "relaxed_in": "r²SCAN+rVV10", "starting_structure": "a calculated one from the Alexandria database"}, "ground_state": {"method": "r²SCAN+rVV10", "program": "dft", "energy_above_hull_meV_per_atom": 24, "magnetic_order": "none"}, "notes_on_the_results": {"notes": ["Without the coupling, neither edge is a threefold level that lies clear of the other bands, so no split-off energy is given.", "The remaining notes are on the crystal's structure and ground state.", "At its size, the gap in r²SCAN+rVV10 is typically 20 to 40% too narrow, by our tests, and can be under half the real one."]}, "run_times": {"this_property": ["r²SCAN single point, 2 runs (6 atoms): 5 s (60 k-points) and 6 s (225 k-points) on 4 vCPUs (AMD EPYC).", "r²SCAN single point with band energies (6 atoms, 162 k-points, bands at 238 k-points): 11 s on 16 vCPUs (AMD EPYC).", "r²SCAN single point with band energies, 2 runs (6 atoms, 162 k-points): 9 s (bands at 11 k-points) and 10 s (bands at 40 k-points) on 4 vCPUs (AMD EPYC).", "r²SCAN+SOC single point with band energies (6 atoms, 108 k-points, with a search for the band edges over many further k-points): 10 s on 16 vCPUs (AMD EPYC).", "Together these used 7.6 vCPU-minutes."]}}